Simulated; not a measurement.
{"film": "amorphous InGaZnO₄ of low density (5.53 g/cm³)", "defect": "one added H", "method": "Plane-wave PAW DFT in VASP 6.6.1, with the potentials In_d, Ga_d_GW, Zn, O and H, at 450 eV, in a periodic amorphous cell of about 72 metal atoms, made self-consistent at the one k-point (¼, ¼, ¼). Each run begins with a rough one in PBEsol, which in a charged cell gives a BRMIX warning, as it starts from neutral atoms. Every run is a single point at a structure that r²SCAN relaxed in our DFT code, in a cell that a learned potential had quenched. A defect's structure is a minimum from a search about one site. It needn't be the lowest there, nor its charge the stable one. The cell has one defect for about 100 O, and a uniform background cancels any charge. Its O are matched to the perfect film's by the least movement, which also names any vacant site, and a distance from the defect is from the nearest of that site and its H. r²SCAN and LAK are meta-GGAs, and HSE06 is a screened hybrid. A quadrupole coupling, as NMR sees it, is C_Q = eQV_zz/h, where V_zz is the largest principal value in size of the electric field gradient at the nucleus, with the atoms at rest and no spin. η is that tensor's asymmetry, from 0 to 1, and near 1 the sign of C_Q means little. Q is 2.85783 for ²H, −25.58 for ¹⁷O, 772 for ¹¹⁵In, 107 for ⁷¹Ga and 122 for ⁶⁷Zn, in mb (Pyykkö, Mol. Phys. 116, 1328, 2018), the last good to 8%. The cores are frozen, so their polarisation is left out. The atoms described are any H, any hydroxyl's O, the nearest metal to any H on metal and, where electrons are trapped, the nearby metal or pair of metals whose spheres gain most s electrons in r²SCAN. Beside an H, those must also match the metals that hold the electrons in our DFT code. If that leaves no O or no metal, the most changed one is added, which is that within 4 Å whose 1s level the defect moves most, up or down. In, Ga and Zn count as bonded to O within 2.65, 2.35 and 2.5 Å, and to H within 2.45, 2.2 and 2.25, and H to O within 1.3.", "film's_making": "The film is modelled by 8 cubic, periodic and stoichiometric cells of 168 atoms, with no surface and no hydrogen of their own. A learned potential cooled each from a melt, at 10 K/ps from 1,900 to 700 K, in a swollen box that it then released, which left it less dense, with wider voids. r²SCAN relaxed the cells to zero pressure, though a cube keeps a shear stress of about 1 GPa, and aged them: it put a vacancy (neutral, and +2) or a proton at each O, or a hydride beside each metal atom, relaxed, undid that and relaxed again, and kept any form that was over 0.04 eV lower with no O–O or metal–metal bond. A wider search can still find lower ones. A sputtered or ALD film isn't made so, and its structure may differ.", "known_errors": "Against PySCF's r²SCAN with all electrons in 11 small molecules, the gradients at In, Ga and Zn were on average 10 to 12% too small with the usual potentials, and 2 to 4% with semicore ones, which free the next s and p shells. With either they were about 4% too small at O, and 3% too large at H. In four cells of amorphous InGaZnO₄, semicore potentials raised In's by 10%, Ga's by 9% and Zn's by 4%. No value here is corrected for that. In five defects' cells with the usual potentials, a cutoff of 600 eV or four k-points moved an element's in r²SCAN by under 1% on average. No larger cell was tried, and no second code has repeated a film.", "lab_check": "Against seven measured couplings of Zn, Ga and O in crystalline oxides and hydroxides, r²SCAN's median miss was 20%, which misses our bar of 15%, LAK's 20% and HSE06's 18%. r²SCAN's were 20 to 26% too small at three Ga, 43% at the one Zn, and up to 17% too large at three O. With semicore potentials, which we tried afterwards, its median miss was 18%. We found none at In or H, or in a film.", "series": "Quadrupole couplings: added H atoms in amorphous InGaZnO₄ of low density (5.53 g/cm³)", "cell": {"name": "cell 7, site 147", "atoms_with_no_defect": "In24 Ga24 Zn24 O96", "side_Å": 13.14, "film's_density_g/cm³": 5.53}, "charge": "−1", "hydrogen_is": "a hydroxyl", "atoms_within_4_Å_of_the_defect_or_described_below,_by_their_numbers_in_this_cell,_xyz_in_Å": "H 168: 0.00 0.00 0.00; O 123: -0.96 0.01 0.20; O 124: 1.49 -0.78 -0.46; Zn 68: -1.12 0.82 1.99; In 3: -0.39 -2.22 1.02; In 19: 1.11 0.45 -2.22; In 8: -1.99 -0.51 -1.66; O 89: 0.68 2.25 -1.20; Ga 36: 2.86 0.31 0.31; O 87: -0.34 -0.86 -2.88; O 112: -0.65 -0.97 2.84; O 129: -1.68 -2.55 -0.93; Zn 51: -1.10 2.90 -1.38; O 85: -2.31 1.51 -2.11; O 160: 2.72 0.95 1.95; O 147: -0.18 2.23 2.76; O 81: 3.10 1.12 -1.34; In 21: 2.72 -2.54 -0.69; O 72: -3.12 0.65 2.12", "about_this_form": ["In r²SCAN this form's highest filled level lies over the conduction edge or within 0.3 eV of it, so in a larger cell the band may take its electrons.", "Its H is bonded as at charge +1, and metals nearby trap the two further electrons. Except in Ga-rich films with no In, such forms nearly always lie over their site's form at +1 in HSE06, even with the Fermi level at the conduction edge."], "nuclei": [{"nucleus": "²H of atom 168", "is": "a hydroxyl's H", "neighbours_(and_how_many_O_each_metal_has)": "nearest O at 0.981 and 1.74 Å; its O has Zn at 1.97 Å (4 O), In at 2.19 Å (5 O), In at 2.43 Å (4 O)", "C_Q_MHz": {"r²SCAN": 0.241, "LAK": 0.24, "HSE06": 0.242}, "η": {"r²SCAN": 0.09, "LAK": 0.09, "HSE06": 0.09}}, {"nucleus": "¹⁷O of atom 123", "is": "a hydroxyl's O", "neighbours_(and_how_many_O_each_metal_has)": "Zn at 1.97 Å (4 O), In at 2.19 Å (5 O), In at 2.43 Å (4 O); H at 0.981 Å", "from_the_defect_Å": 0.98, "in_the_perfect_film": "Zn at 1.92 Å (4 O), In at 2.14 Å (5 O), In at 2.20 Å (6 O), In at 2.37 Å (6 O)", "moved_from_there_Å": 0.29, "in_the_perfect_film_in_r²SCAN": {"C_Q_MHz": -2.65, "η": 0.72}, "C_Q_MHz": {"r²SCAN": -4.82, "LAK": -5.13, "HSE06": -4.84}, "η": {"r²SCAN": 0.89, "LAK": 0.77, "HSE06": 0.95}}, {"nucleus": "¹¹⁵In of atom 3", "is": "a metal with a share of the trapped electrons", "neighbours": "O at 2.22, 2.31, 2.36 and 2.43 Å; nearest metal Zn at 2.96 Å", "from_the_defect_Å": 2.47, "in_the_perfect_film": "O at 2.14, 2.20, 2.20, 2.24, 2.27 and 2.32 Å; nearest metal Zn at 3.03 Å", "moved_from_there_Å": 0.41, "s_electrons_gained_in_r²SCAN": 0.26, "in_the_perfect_film_in_r²SCAN": {"C_Q_MHz": 149, "η": 0.93}, "C_Q_MHz": {"r²SCAN": 169, "LAK": 173, "HSE06": 181}, "η": {"r²SCAN": 0.67, "LAK": 0.69, "HSE06": 0.73}}], "other_atoms_within_4_Å": {"columns": "the atom (and its neighbours), its distance from the defect in Å, C_Q in MHz in the perfect film in r²SCAN, the same here in r²SCAN, LAK and HSE06, and η here in r²SCAN", "rows": ["O 124 (In2Ga, was In3Ga) 1.74 -1.82 2.41 2.35 2.56 0.34", "Zn 68 (4 O) 2.43 -31.5 -25.1 -25.2 -26.1 0.17", "In 19 (5 O, was 6 O) 2.52 -281 282 280 299 0.72", "In 8 (5 O) 2.64 294 343 338 361 0.05", "O 89 (InGaZn) 2.65 3.98 4.18 3.93 4.36 0.29", "Ga 36 (4 O) 2.90 -27.1 -26.3 -26.3 -27.5 0.33", "O 87 (In2Ga) 3.03 6.67 6.84 6.38 7.11 0.31", "O 112 (In2GaZn) 3.07 -4.02 -3.68 -3.52 -3.94 0.50", "O 129 (In3Zn) 3.19 -2.26 -2.42 -2.16 -2.74 0.30", "Zn 51 (4 O) 3.40 24.7 23.1 23.6 23.7 0.83", "O 85 (In2Zn) 3.48 4.98 5.16 4.72 5.42 0.10", "O 160 (GaZn2) 3.48 5.07 5.01 4.55 5.23 0.91", "O 147 (GaZn2) 3.55 5.61 5.46 5.05 5.63 0.17", "O 81 (InGa3) 3.56 3.85 3.85 3.67 3.97 0.45", "In 21 (5 O) 3.79 97 160 159 168 0.76", "O 72 (In2Zn2) 3.83 -2.17 2.42 2.26 2.51 0.79"]}, "run_times": ["r²SCAN ground state, with core levels and field gradients, in VASP, 2 runs (168 to 169 atoms): 644 to 681 s each on 16 vCPUs (Intel Xeon).", "LAK ground state, with core levels and field gradients, in VASP (169 atoms): 918 s on 16 vCPUs (AMD EPYC).", "HSE06 ground state, with core levels and field gradients, in VASP (169 atoms): 2,290 s on 16 vCPUs (AMD EPYC)."]}